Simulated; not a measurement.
{"formula": "LaGdH2I4", "space_group": "P-6m2", "property": "band gap", "method": {"name": "HSE06, without phonons or spin–orbit coupling, but for the values that name the coupling", "program": "dft", "known_error": "In our tests on 150 semiconductors to which it gave 1 to 4 eV, HSE06 missed the measured gap by 0.3 eV on average, and was up to about 1 eV too narrow in ionic ones."}, "notes": ["Whether the gap is direct is judged in the zone of the magnetic cell, which is 4 times as large as the crystal's primitive cell and folds its bands.", "That is with the moments along c, and is only an estimate, since a magnet's band edges may be other states in the two methods.", "The remaining notes are on the crystal's structure and ground state.", "r²SCAN+rVV10 can choose the wrong magnetic order, or give one to a crystal that really has none."], "caution": "The crystal's structure or ground state is in some doubt; see the notes after the results.", "values": {"band_gap_eV": 3.69, "gap_type": "indirect", "least_direct_gap_eV": 3.76, "band_gap_with_spin_orbit_eV": 3.4}, "structure": {"cell": {"a": 4.119, "c": 15.503}, "sites": [["La", "1a", 0, 0, 0], ["Gd", "1b", 0, 0, 0.5], ["H", "1c", "1/3", "2/3", 0], ["H", "1f", "2/3", "1/3", 0.5], ["I", "2h", "1/3", "2/3", 0.3652], ["I", "2i", "2/3", "1/3", 0.1431]], "relaxed_in": "r²SCAN+rVV10", "starting_structure": "a calculated one from the Open Quantum Materials Database"}, "ground_state": {"method": "r²SCAN+rVV10", "program": "dft", "energy_above_hull_meV_per_atom": 9, "band_gap_eV": 2.72, "band_gap_with_spin_orbit_eV": 2.43, "magnetic_order": "antiferromagnetic"}, "notes_on_the_results": {"notes": ["The gap with spin–orbit coupling is HSE06's, less the 0.29 eV that the coupling takes from the gap in r²SCAN+rVV10 on this structure.", "The remaining notes are on the crystal's structure and ground state.", "The ground state's band edges weren't searched for again with spin–orbit coupling, so its gap with that may be too wide."]}, "run_times": {"this_property": ["HSE06 single point with band energies (32 atoms, 9 k-points, bands at 7 k-points, spin-polarised): 3.5 min on 32 vCPUs (AMD EPYC)."]}}